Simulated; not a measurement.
{"formula": "Mg2SiSe4", "space_group": "Pnma", "property": "point defect", "of": {"defect": "interstitial Si"}, "method": {"name": "r²SCAN supercell at one k-point, searched from several starting structures in PBEsol, corrected for its size, and set against HSE06's band edges", "program": "VASP 6.6.1, with our DFT code for the band edges and the permittivity, and pydefect 0.10.1 for the correction", "known_error": "This sort of defect wasn't checked systematically, but donors' levels deeper than 0.1 eV were 0.4 eV from measured ones on average, and anion vacancies' 0.6 eV; formation energies were 0.5 eV off for Schottky and Frenkel pairs, nearly all in halides, and a like calculation of neutral oxygen vacancies was 0.8 eV off."}, "notes": ["Charges from +4 to −2 were calculated, in a supercell of 56 atoms whose images lie 10.0 Å apart. There, at one mean-value k-point, away from Γ, VASP relaxed 27 defect structures with PBEsol, and then, with r²SCAN, the best at each charge that the defect held. A relaxation stops, often at its first step in the second functional, once it is predicted to gain under 4 meV more in the first or 8 meV in the second, and that gain is counted. One that runs out of steps may have up to 50 meV left. The size correction (after Kumagai and Oba) uses a static permittivity of 9.4 to 10.7 by axis.", "The remaining notes are on the crystal's structure and ground state.", "The gap in r²SCAN is typically 20 to 30% too narrow, by our tests."], "caution": "Some of these results are doubtful; see the notes after them.", "structure": {"cell": {"a": 13.405, "b": 7.831, "c": 6.254}, "sites": [["Mg", "4a", 0, 0, 0], ["Mg", "4c", 0.2318, 0.25, 0.4939], ["Si", "4c", 0.4111, 0.25, 0.9045], ["Se", "4c", 0.0677, 0.25, 0.7431], ["Se", "4c", 0.4076, 0.25, 0.2646], ["Se", "8d", 0.1673, 0.5212, 0.2491]], "relaxed_in": "r²SCAN", "starting_structure": "a calculated one from the Materials Project"}, "values": {"host_band_gap_eV": 3.07, "stable_charges": [4, 2, 0, -2], "further_charges_may_be_stable": true, "transition_levels": [{"charges": "+4/+2", "above_valence_band_eV": 0.54, "below_conduction_band_eV": 2.52}, {"charges": "+2/0", "above_valence_band_eV": 1.34, "below_conduction_band_eV": 1.72}, {"charges": "0/-2", "above_valence_band_eV": 2.29, "below_conduction_band_eV": 0.77}], "formation_energy_with_fermi_level_at_valence_band_top_eV": {"+4": -0.65, "+3": 0.14, "+2": 0.44, "+1": 1.99, "0": 3.12, "-1": 5.48, "-2": 7.71}, "formation_energy_with_fermi_level_in_mid_gap_eV": 3.12, "growth_for_these_energies": {"favours_the_defect": "most", "chemical_potentials_from_elements_at_0_K_eV": {"Si": 0.0}, "in_equilibrium_with": ["elemental Si"]}, "opposite_growth": {"chemical_potentials_from_elements_at_0_K_eV": {"Si": -1.64}, "in_equilibrium_with": ["solid MgSe₂ from the Materials Project"], "adds_to_formation_energy_eV": 1.64}, "capture_of_a_carrier": {"charge_before": 1, "captures": "hole", "zero_phonon_line_eV": 1.54, "relaxation_energy_eV": 1.24, "mean_phonon_energy_meV": 15, "huang_rhys_factor": 82.2, "classical_barrier_to_nonradiative_capture_eV": 0.02, "emission_peak_if_radiative_eV": null, "emission_width_at_300_K_eV": null}}, "ground_state": {"method": "r²SCAN", "program": "our DFT code", "energy_above_hull_meV_per_atom": 0, "magnetic_order": "none"}, "notes_on_the_results": {"notes": ["Aligned by the mean electrostatic potential, HSE06's valence-band top lies 0.35 eV below r²SCAN's, and its conduction-band bottom 0.11 eV above r²SCAN's, whose gap is 2.61 eV with the supercell's settings. Unless it is said below, a deep level stays put while those edges move, so its depth changes by that edge's shift.", "The level (+4/+2) takes more than one electron at once (negative U), and there the charge +3 lies 0.25 eV higher. The level (+2/0) takes more than one electron at once (negative U), and there the charge +1 lies 0.20 eV higher. The level (0/−2) takes more than one electron at once, but there the charge −1 lies 0.07 eV higher, so near that a negative U isn't shown.", "At a charge of +2, it has 5 Se at 2.54 to 2.88 Å and 1 Si at 2.80 Å. At a charge of +4, it has 4 Se at 2.26 to 2.32 Å, and one Mg atom has moved 1.6 Å away from it. At a charge of 0, it has 1 Si at 2.26 Å, 1 Se at 2.29 Å and 1 Mg at 2.97 Å, and one Se atom has moved 0.8 Å away from it. At a charge of −2, it has 1 Se at 2.25 Å, 2 Si at 2.26 to 2.39 Å and 1 Mg at 2.56 Å, and one Si atom has moved 1.4 Å towards it.", "At a charge of +1 the defect can capture a hole from the valence-band top, which frees 1.54 eV. The atoms then move, by 13.2 amu^½ Å in mass-weighted distance, and give 1.24 eV to phonons, so the emission peaks at 0.30 eV. Of that relaxation, 0.14 eV is the correction for the cell's size, mostly for the ions' polarisation beyond it. The motion and its forces are only those within the cell. By the forces that set off that motion, the phonons' mean energy is 15 meV, and so the Huang–Rhys factor is 82. That makes the band 0.32 eV wide at half its height in the cold, and 0.61 eV at 300 K. The two states' parabolas cross 0.02 eV up, which is the classical barrier to capture without light. Any error in HSE06's gap passes into these energies. This capture is at the level (+2/+1), 1.54 eV above the valence-band top and 1.52 eV below the conduction-band bottom. That isn't among the levels above, since the state at a charge of +1 misses being stable by 0.20 eV where it comes nearest. In that state, with one unpaired electron and 55% of the atoms' spin on two Si and one Se, it has 2 Se at 2.20 to 2.61 Å and 1 Si at 2.35 Å, and one Se atom has moved 0.9 Å away from it. Stiff modes rule the phonons' mean energy, so the Huang–Rhys factor is a lower bound. By these energies so much of what the capture frees goes to phonons that it would hardly give light, so its peak and width are only for information. In our tests in GaN, this method's emission peaks were 0.15 to 0.9 eV too low.", "With the Fermi level less than 0.16 eV above the valence-band top its energy is below zero, so it would form until it had pushed the Fermi level back.", "The size correction reaches 3.0 eV, so the energy at a charge of +4 and +3 is less sure. Each charge's spin was chosen in PBEsol, at a k-point that splits degenerate levels, so a higher one may be the true one. Only its likeliest places were calculated, so a lower one may have been missed. Only the nearest neighbours are listed, so longer bonds may be left out. HSE06 often makes so wide a gap too narrow, by a few tenths of an eV or, in the widest, by over 2 eV, so levels may lie further from one edge or both than is given, and one just inside the true gap may be missed. The edges' error also passes into the formation energies of charged states, and of those with a shallow or localised carrier."]}, "run_times": {"this_property": ["Our DFT code, r²SCAN single point (28 atoms, 18 k-points): 23 s on 4 vCPUs (AMD EPYC).", "Our DFT code, HSE06 single point (28 atoms, 18 k-points): 1.9 min on 32 vCPUs (AMD EPYC).", "Our DFT code, r²SCAN single point with band energies (28 atoms, 32 k-points, bands at 4 k-points): 14 s on 16 vCPUs (AMD EPYC).", "Our DFT code, r²SCAN DFPT Γ-point phonons, permittivity and Born charges with their ground state (28 atoms, 24 k-points, further k-points of its own for the field's response): 3.7 min on 16 vCPUs (AMD EPYC).", "pydefect, finite-size charge corrections, 30 runs: 2 to 3 s each on 4 vCPUs, summing to 68 s.", "Its runs, timed or not, include those on the perfect crystal, and any on an element, but not those behind its hull of competing phases."]}}